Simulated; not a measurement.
{"formula": "Cu2P8Se3Br2", "space_group": "Pbcm", "property": "relaxed structure and formation energy", "method": {"name": "r²SCAN+rVV10", "program": "dft", "known_error": "On layered crystals in our tests, it missed measured formation enthalpies by 0.08 eV per atom and volumes by 1.9% on average. Its competing phases and elements may have used any of our builds. Put on one zero, their energies agreed within 0.13 meV per atom in nine of ten, but about one magnetic run in fifty ended in another state."}, "notes": ["The hull is built from a list of measured and predicted phases of these elements, in the same method. Most of those were relaxed by a learned potential and then loosely by DFT, which in a few left the potential's cell as it was.", "In our tests the cohesive energies of 22 transition metals missed by 0.4 eV per atom on average, and a compound carries its elements' errors in proportion.", "A label such as Cu1 counts that element's sites, in the structure's order.", "Our list of phases has no other structure of this formula, so none was compared.", "r²SCAN binds monovalent Cu in halides too weakly against divalent Cu and the metal, by 0.3 to 0.5 eV for each Cu atom in our tests against measurement. So it makes the real CuCl, CuBr and CuI unstable, and halides with less Cu too stable.", "r²SCAN+rVV10 puts Cu's and Ag's filled d levels too high, so such a compound's gap is typically 0.6 to 1.1 eV too narrow, and can close."], "values": {"formation_energy_eV_per_atom": -0.202, "energy_above_hull_meV_per_atom": 0, "cohesive_energy_eV_per_atom": 3.38, "band_gap_eV": 1.42, "gap_is_direct": false, "least_direct_gap_eV": 1.5, "density_g_per_cm3": 3.55, "volume_Å3_per_atom": 24.05, "magnetic_order": "none", "dimensions_of_bonding": 2, "is_polar": false, "nearest_neighbours_Å": {"P–P": 2.2, "Cu–P": 2.21, "P–Se": 2.26, "Cu–Br": 2.43}, "neighbours": {"Cu1 and Cu2": "2 P at 2.21 Å (119 to 124° apart) and 2 Br at 2.43 to 2.52 Å [CuP₂Br₂ tetrahedron, angles 101 to 124°]", "P1": "2 P at 2.20 and 2.26 Å, 1 Cu at 2.21 Å and 1 Se at 2.26 Å", "P2 and P4": "2 P at 2.20 to 2.24 Å and 1 Se at 2.27 to 2.28 Å", "P3": "1 Cu at 2.21 Å and 3 P (1 at 2.23, 1 at 2.24 and 1 at 2.26 Å)", "Se1 and Se2": "2 P at 2.26 to 2.28 Å (93 to 98° apart)", "Br1 and Br2": "2 Cu at 2.43 to 2.52 Å (76 to 78° apart)"}, "shortest_distances_of_other_pairs_Å": {"Cu–Cu": 3.07}, "lowest_mixture_of_other_formulas": [{"formula": "CuP4Se4Br", "space_group": "Cmce", "share_of_atoms": 0.5, "formation_energy_eV_per_atom": -0.195, "structure_is_by_analogy": true}, {"formula": "Cu2P7", "space_group": "C2/m", "share_of_atoms": 0.326, "formation_energy_eV_per_atom": -0.149, "structure_is_from": "the Materials Project"}, {"formula": "PBr3", "space_group": "Pnma", "share_of_atoms": 0.101, "formation_energy_eV_per_atom": -0.396, "structure_is_from": "the Materials Project"}, {"formula": "Cu3P15Br2", "space_group": "P2_1/c", "share_of_atoms": 0.072, "formation_energy_eV_per_atom": -0.157, "structure_is_by_analogy": true}], "energy_above_that_mixture_meV_per_atom": -5}, "measured": ["Measured at an unlisted temperature: a = 8.761 Å, b = 11.957 Å and c = 13.858 Å (Journal of Molecular Structure 706, 89, 2004; COD 1536001). The relaxed volume is 0.6% smaller. In the measured cell, the relaxed fractional coordinates put every atom within 0.05 Å of its measured place.", "Measured: volume 24.20 Å³/atom (diffraction)."], "structure": {"cell": {"a": 8.744, "b": 11.975, "c": 13.778}, "sites": [["Cu", "4d", 0.0107, 0.1271, 0.25], ["Cu", "4d", 0.2049, 0.4247, 0.25], ["P", "8e", 0.0858, 0.1944, 0.1088], ["P", "8e", 0.1999, 0.0639, 0.0226], ["P", "8e", 0.2526, 0.1615, 0.6118], ["P", "8e", 0.477, 0.2423, 0.58], ["Se", "4c", 0.9074, 0.25, 0], ["Se", "8e", 0.4199, 0.0765, 0.1112], ["Br", "4d", 0.0838, 0.9267, 0.25], ["Br", "4d", 0.2684, 0.6227, 0.25]], "relaxed_in": "r²SCAN+rVV10", "before_relaxation": {"source": "a measured one from the Crystallography Open Database", "space_group": "Pbcm", "cell": {"a": 8.761, "b": 11.957, "c": 13.858}, "sites": [["Cu", "4d", 0.0078, 0.125, 0.25], ["Cu", "4d", 0.2061, 0.4281, 0.25], ["P", "8e", 0.0887, 0.1951, 0.1076], ["P", "8e", 0.202, 0.0627, 0.0223], ["P", "8e", 0.2549, 0.1622, 0.61], ["P", "8e", 0.4802, 0.2421, 0.5812], ["Se", "4c", 0.9114, 0.25, 0], ["Se", "8e", 0.4204, 0.0767, 0.1108], ["Br", "4d", 0.0837, 0.9247, 0.25], ["Br", "4d", 0.2701, 0.625, 0.25]]}}, "notes_on_the_results": {"notes": ["DFT reaches this structure both by itself and after a learned potential has taken the relaxation's first steps. No distortion of lower symmetry was looked for, except any that an order of spins or orbitals brings, so the crystal may be unstable against one.", "The strongest bonds, judged by their lengths, form layers, and the shortest contact between those is Se–Br at 3.38 Å.", "The formation energy is relative to fcc Cu, black P (measured enthalpies usually start from red P or else from white P, which lies higher), trigonal Se and solid Br₂.", "The relaxed crystal is itself among the listed phases, one from the Materials Project, and the Materials Project or the COD lists a sample in its space group.", "No moments survive from a start with parallel spins.", "The band gap is indirect, from Γ to the zone-boundary point k = (0.5, 0, 0). The least direct gap lies at Γ. Here k is in the reciprocal axes of the conventional cell."]}, "run_times": {"relaxation_and_ground_state": ["The learned potential PET-MAD, first guess at the structure, which DFT may not use (60 atoms): 17 s on 4 vCPUs (Intel Xeon).", "r²SCAN+rVV10 single point (60 atoms, 8 k-points, spin-polarised): 4 s on one H100 GPU.", "r²SCAN+rVV10 single point (60 atoms, 8 k-points, spin-polarised): 21 s on 16 vCPUs (AMD EPYC).", "r²SCAN+rVV10 relaxation, 2 runs (60 atoms, 8 k-points): 84 s (6 steps) and 2.6 min (9 steps) on 4 vCPUs (Intel Xeon).", "r²SCAN+rVV10 relaxation, 2 runs (60 atoms, 8 k-points): 22 s (2 steps) and 33 s (5 steps) on 16 vCPUs.", "r²SCAN+rVV10 relaxation (60 atoms, 36 k-points, 2 steps): 5 s on one H100 GPU.", "r²SCAN+rVV10 single point with band energies (60 atoms, 8 k-points, bands at 52 k-points): 5 s on one H100 GPU.", "r²SCAN+rVV10 single point with band energies (60 atoms, 8 k-points, bands at 21 k-points): 37 s on 16 vCPUs (AMD EPYC).", "r²SCAN+rVV10 single point with band energies (60 atoms, 8 k-points, bands at 10 k-points): 53 s on 4 vCPUs (Intel Xeon 6975P-C).", "Together these used 51 vCPU-minutes and 14 s of an H100."]}}